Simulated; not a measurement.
{"formula": "CrTi3Te6", "space_group": "R-3", "property": "magnetic moments under pressure", "method": {"name": "r²SCAN, from cells of slightly less and more volume with the shape and atoms relaxed, at 0 K", "program": "dft", "known_error": "In our tests of r²SCAN on three strongly magnetic metals, the net moment's fall with pressure was within 12% of the measured one in two of them, but three times too small in YFe₂, and in 29 crystals whose d ln m/d ln V was 1 or more, another meta-GGA found no magnetic order in half, and typically differed by a factor of two in the rest."}, "notes": ["The values leave out spin–orbit coupling.", "The remaining notes are on the crystal's structure and ground state.", "r²SCAN can give a metal moments that are too large, or that the real one lacks, and can choose the wrong order."], "caution": "The crystal's structure or ground state is in some doubt; see the notes after the results.", "structure": {"cell": {"a": 6.753, "c": 19.907}, "sites": [["Cr", "3a", 0, 0, 0], ["Ti", "3b", 0, 0, 0.5], ["Ti", "6c", 0, 0, 0.1663], ["Te", "18f", -0.0008, 0.3359, 0.9175]], "relaxed_in": "r²SCAN", "starting_structure": "a calculated one from the Open Quantum Materials Database"}, "values": {"log_moment_slope_with_log_volume": 0.29, "hydrostatic_bulk_modulus_GPa": 42.9}, "ground_state": {"method": "r²SCAN", "program": "dft", "energy_above_hull_meV_per_atom": 12, "magnetic_order": "ferromagnetic"}, "notes_on_the_results": {"notes": ["With 2% less and more volume (steps of 0.02 in ln V), and the shape and atoms relaxed, in the same magnetic order, the pressure changes by +0.91 and −0.81 GPa, which is a bulk modulus of 42.9 GPa. Each 1% of volume changes a by 0.27% and c by 0.45%.", "The integral of the spin density's size, which is 0.76 μB per atom, changes by −0.60% when squeezed and by +0.54% when stretched, so d ln m/d ln V is 0.29. The net moment changes by 0.000 and −0.002 μB per formula unit.", "The remaining notes are on the crystal's structure and ground state.", "The Cr and Ti ions lie on a symmetry axis and, by a rough count from the net moment, may have their d level partly filled. Uniform strains that split it led to no clearly lower state, but no run started from a Jahn–Teller distortion that alternates from ion to ion. So r²SCAN could have missed a gap that needs such a distortion, or an order of the orbitals or charges."]}, "run_times": {"this_property": ["r²SCAN relaxation in a fixed cell, 5 runs (10 atoms, 432 k-points, spin-polarised): from 27 s (2 steps) to 42 s (3 steps) on 16 vCPUs (AMD EPYC), summing to 3.0 min."]}}